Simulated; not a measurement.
{"property": "adsorption energy beyond DFT", "adsorbate": "AlMe2Cl", "adsorbate_name": "chlorodimethylaluminium", "adsorbate_formula": "C2H6AlCl", "surface": "bare MgO(100)", "series": ["Adsorption of the methylaluminium chlorides on bare MgO(100), changing the number of Cl", "Adsorption of compounds of Al on bare MgO(100), changing the ligands", "Adsorption of AlMe2Cl on bare oxides, changing the oxide"], "definition": "The energy of the slab with one adsorbate, less those of the relaxed clean slab and the free adsorbate, so that a negative one means binding. It has no zero-point, thermal or spin–orbit term.", "slab": "The slab was cut from the bulk crystal, with 3 planes, of which the lowest is held. Its back is bare and relaxed. Its cell has 48 Mg and 48 O, and one adsorbate on one side, which is 0.71 per nm².", "structures": "A value beyond DFT is from single points on r²SCAN+rVV10's lattice and structures, and not at its own minimum. The structure with the adsorbate is the lowest found in which it stays whole, from poses that learned potentials proposed. Its Al is bonded to 1 O of the surface; its Cl is bonded to 1 Mg of the surface.", "methods": {"RPA": "Exact exchange and the RPA's correlation on PBEsol's orbitals, with PAW, cutoffs of 570 eV for the orbitals and 200 eV for the response, and the DFT code's own corrections for that cutoff and for the mesh. It takes the whole slab, without spin, in a cell 20 Å high, with the Γ point, and the free adsorbate in a box. rSE adds renormalised single excitations.", "the functionals": "Plane-wave PAW DFT, with a dipole correction and Gaussian smearing of 0.01 eV, extrapolated to none. r²SCAN+rVV10 relaxed the slabs at a cutoff of 570 eV with the Γ point. rev-vdW-DF2, RPBE-D3, HSE06-D3 and ωB97M-V are self-consistent single points on those structures, at 510 eV (570 for ωB97M-V). D3 is the dftd3 library's, with zero damping for RPBE and Becke–Johnson damping for HSE06. The free adsorbate is in a box, at Γ, relaxed from a conformer that the learned potential OrbMol chose. The DFT code's cutoffs are the middle of a smooth edge, and its single points have its search for lower electronic states. The slab's runs have no spin, and that with the adsorbate was tested for a magnetic state."}, "known_errors": {"beyond DFT": "This sort of face and adsorbate is unchecked against measurements. Against 25 measured energies of small molecules on bare MgO, TiO₂ and ZnO, RPA+rSE erred by 0.15 eV (24%) on average, nearly all by binding too strongly, which met our marks; RPA erred by 0.09 eV (15%) on average, which met our marks; r²SCAN+rVV10 erred by 0.12 eV (20%) in the same cases. In 76 adsorptions on covalent faces, mostly weak ones (with a median of 0.4 eV), correcting a cluster to CCSD(T) moved RPA+rSE by 0.03 eV (6%) on average, and the RPA alone lay 0.09 eV (17%) from the result. In tests of convergence alone, a finer mesh or a higher response cutoff moved the RPA by 0.01 eV (1%) on average.", "the functionals": "Against 25 measured energies of small molecules on bare MgO, TiO₂ and ZnO, r²SCAN+rVV10 passed our check. It missed them by 0.12 eV on average (20% of their mean), always binding too strongly, and changes between like cases by 0.08 eV (23%). The other methods' errors in the energies were 9% in rev-vdW-DF2, 17% in RPBE-D3, 24% in HSE06-D3 and 19% in ωB97M-V. None of those adsorbates had Al or Cl, so this case counts as unchecked. In 76 adsorptions of molecules on silicon and, less often, its oxide and nitride, mostly weak ones, the mean differences from our values corrected to CCSD(T) were 8% (0.05 eV) for r²SCAN+rVV10, 10% for rev-vdW-DF2, 12% for ωB97M-V, 15% for RPBE-D3 and 17% for HSE06-D3. In 70 random cases, two searches that were at least as thorough as this one differed by over 0.05 eV in five (by up to 1.2 eV, or about 50%), and in a sixth only one of them found a minimum with the molecule whole. So a lower structure is missed in a few per cent or more. In 25 cases, 1.3 to 2 times the area moved the energy by 0.02 eV on average (1%), and 0.19 at most. In 27 cases on nine crystalline faces, a slab half as thick again moved it by 0.01 eV on average (1%) and 0.08 at most, but on rutile TiO₂(110) the thickness moved it by up to 0.3 eV (12%)."}, "notes": ["The energies count from a single molecule, but its vapour can be largely dimers or larger clusters, from which it would bind less strongly."], "adsorption_energy_eV": {"RPA+rSE": -2.13, "RPA": -1.95, "r²SCAN+rVV10": -2.3, "rev-vdW-DF2": -1.94, "RPBE-D3": -2.2, "HSE06-D3": -2.61, "ωB97M-V": -2.3}, "agreement": "All the methods agree on the sign.", "parts_of_RPA+rSE_eV": {"without_correlation": -1.12, "RPA_correlation": -0.83, "single_excitations": -0.18}, "structure": {"about": "In Å, from the slab's nearest atom, with z along the outward normal.", "cell_ang": [[11.866, 0.0, 0.0], [0.0, 11.866, 0.0], [0.0, 0.0, 25.0]], "adsorbate": ["Al -0.05 0.06 1.83", "C -0.73 -1.65 2.53", "H -1.68 -2.02 2.11", "H -0.93 -1.50 3.59", "H -0.02 -2.48 2.45", "C 1.66 0.76 2.51", "H 2.49 0.06 2.45", "H 1.50 0.98 3.57", "H 2.02 1.71 2.09", "Cl -1.59 1.59 2.30"], "nearest_atoms_of_the_slab": ["O 0.00 0.00 0.00", "Mg 1.53 1.54 -0.31", "Mg -1.54 -1.53 -0.31", "Mg -1.57 1.57 -0.27", "O 0.01 -2.96 -0.36", "O 2.96 -0.01 -0.36", "O 2.98 2.98 -0.33", "O -2.98 -2.97 -0.33", "Mg 1.53 -1.53 -0.37", "O -3.00 3.00 -0.37", "O -2.98 -0.01 -0.35", "O 0.01 2.98 -0.35", "Mg 4.46 1.49 -0.37", "Mg -1.49 -4.46 -0.37", "Mg 1.47 4.46 -0.37", "Mg 1.48 -4.46 -0.37", "Mg 4.46 -1.48 -0.37", "Mg -4.46 -1.47 -0.37"]}, "run_times": ["the RPA on PBEsol's orbitals, in the DFT code, 2 runs (96 to 106 atoms): 53 to 57 s each on one H200.", "the RPA on PBEsol's orbitals, for the free adsorbate, in the DFT code (10 atoms): 28 s on one H100."]}